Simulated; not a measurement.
{"formula": "CaCo4Ga8", "space_group": "I4/mmm", "property": "plasma frequency and Fermi velocity", "method": {"name": "r²SCAN", "program": "The DFT code and BoltzTraP2 26.3.1", "known_error": "In our tests on 28 metals, its plasma frequencies missed the measured ones by 13% in the median and were mostly too high, most of all in the magnets Fe and FeSn, at 1.7 and 2.6 times the measured."}, "notes": ["BoltzTraP2 interpolated the bands from 165 irreducible k-points. The sums over the Fermi surface are at 300 K, without spin–orbit coupling. The plasma frequency is Drude's, unscreened. All electrons are taken to have one mean free path λ, which isn't calculated. Correlations that make electrons heavier are left out.", "These are the figures of the magnetic order that is given, and can change much with that order.", "The remaining notes are on the crystal's structure and ground state.", "r²SCAN puts the magnetic metals Cr, Fe and Co too low in energy beside many of their compounds, so one that has been made can seem unstable, most of all where that element is among its competing phases.", "r²SCAN can give a metal moments that are too large, or that the real one lacks, and can choose the wrong order."], "caution": "The crystal's structure or ground state is in some doubt; see the notes after the results.", "values": {"plasma_frequency_eV": 2.73, "rms_fermi_velocity_1e5_m_per_s": 3.42, "resistivity_times_mean_free_path_1e-16_ohm_m2": 24.1, "lowest_plasma_frequency_eV": 2.51, "highest_plasma_frequency_eV": 2.83, "resistivity_times_mean_free_path_along_best_axis_1e-16_ohm_m2": 23.4, "resistivity_times_mean_free_path_along_worst_axis_1e-16_ohm_m2": 25.7}, "structure": {"cell": {"a": 8.492, "c": 5.171}, "sites": [["Ca", "2a", 0, 0, 0], ["Co", "8f", 0.25, 0.25, 0.25], ["Ga", "8i", 0.3391, 0, 0], ["Ga", "8j", 0.2668, 0.5, 0]], "relaxed_in": "r²SCAN", "starting_structure": "a calculated one from the Alexandria database"}, "ground_state": {"method": "r²SCAN", "program": "dft", "energy_above_hull_meV_per_atom": 49, "magnetic_order": "antiferromagnetic"}, "notes_on_the_results": {"notes": ["The plasma frequency is 2.83 eV in the ab plane and 2.51 along c, with a root mean square of 2.73. On their own k-mesh, these sums have 0.35 states per eV and atom at the Fermi level.", "The resistivity times λ is 23.4 × 10⁻¹⁶ Ω m² in the ab plane and 25.7 along c, with a harmonic mean of 24.1.", "The remaining notes are on the crystal's structure and ground state.", "Against the structure on which the magnetic orders were first compared, the lowest one's relaxation strains the crystal by up to 3.0% and shifts atoms by up to 0.06 Å."]}, "run_times": {"this_property": ["r²SCAN single point with band energies, 5 runs (26 atoms, 250 k-points, spin-polarised): from 39 s (bands at 33 k-points) to 3.5 min (bands at 320 k-points) on 16 vCPUs (AMD EPYC), summing to 9.6 min.", "BoltzTraP2, band interpolation and Boltzmann transport, 3 runs (26 atoms, 24 bands): from 5 s (33 irreducible k-points) to 6 s (165 irreducible k-points) on 4 vCPUs (Intel Xeon), summing to 16 s.", "Together these used 2.6 vCPU-hours."]}}